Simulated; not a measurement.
{"formula": "CaFeO2", "space_group": "P-42_1m", "property": "effective masses", "method": {"name": "r²SCAN+U without spin–orbit coupling or phonons, as the bare bands' conductivity masses, averaged over each edge's carriers at 300 K", "program": "The DFT code and BoltzTraP2 26.3.1"}, "notes": ["A carrier's mass is the harmonic mean over directions.", "The distance to the next band is the least at one k-point, among the states within 0.1 eV of the edge.", "The moments are held in their order, which a real crystal may have lost at 300 K. Another order, even of nearly the same energy, can halve or double a heavy mass.", "These masses can depend strongly on the U, and with the same U two codes differed by a quarter in one of our tests. Real carriers in such a crystal may hop as small polarons, which are left out.", "The remaining notes are on the crystal's structure and ground state.", "In our tests on oxides, the gap in r²SCAN with a U missed measured ones by 0.5 eV on average, and was about as often too wide as too narrow.", "r²SCAN+U can choose the wrong magnetic order, or give one to a crystal that really has none."], "caution": "Some of these results are doubtful; see the notes after them.", "structure": {"cell": {"a": 5.507, "c": 3.379}, "sites": [["Ca", "2c", 0, 0.5, 0.4164], ["Fe", "2a", 0, 0, 0], ["O", "4e", 0.222, 0.722, 0.8883]], "relaxed_in": "r²SCAN+U (U = 2.5 eV on Fe)", "starting_structure": "a calculated one from the Materials Project"}, "values": {"electron_mass_mₑ": 0.55, "electron_masses_by_direction_mₑ": {"in the ab plane": 0.73, "along c": 0.37}, "electron_density_of_states_mass_mₑ": 0.57, "effective_density_of_conduction_states_at_300_K_per_cm3": 1.1e+19, "distance_to_the_next_conduction_band_of_its_spin_eV": 0.72, "hole_mass_mₑ": 3.7, "hole_masses_by_direction_mₑ": {"in the ab plane": 5.5, "along c": 2.3}, "hole_density_of_states_mass_mₑ": 8.4, "effective_density_of_valence_states_at_300_K_per_cm3": 6.1e+20, "distance_to_the_next_valence_band_of_its_spin_eV": 0.0}, "ground_state": {"method": "r²SCAN+U", "program": "dft", "energy_above_hull_meV_per_atom": 35, "magnetic_order": "antiferromagnetic"}, "notes_on_the_results": {"notes": ["The magnetic cell is twice as large as the crystal's primitive cell. That folds the bands, so the next band can be the same one, brought from another wavevector.", "The remaining notes are on the crystal's structure and ground state.", "The lowest calculated mixture of competing phases rests on the fitted energy of Fe, with which that metal's compounds are usually off by 0.1 eV for each of its atoms, and seldom by over 0.3. Alloys and other metal-rich compounds of Fe are left out in r²SCAN+U, and one of them might lower the mixture."], "on_the_method": {"known_error": "We have no test on magnets or on bands as narrow as its holes', whose masses depend strongly on the functional and the U, and whose real carriers often hop as small polarons."}}, "run_times": {"this_property": ["r²SCAN+U single point with band energies, 6 runs (16 atoms, 192 k-points, spin-polarised): from 19 s (bands at 39 k-points) to 86 s (bands at 320 k-points) on 16 vCPUs (AMD EPYC), summing to 4.0 min.", "r²SCAN+U single point with band energies (16 atoms, 192 k-points, bands at 1 k-point, spin-polarised): 32 s on 4 vCPUs (AMD EPYC).", "BoltzTraP2, band interpolation and Boltzmann transport (16 atoms, 10 bands, 403 irreducible k-points): 16 s on 4 vCPUs (AMD EPYC).", "Together these used 67 vCPU-minutes."]}}